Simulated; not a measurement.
{"formula": "La2Mg4FeRh", "space_group": "Amm2", "property": "Bader charges", "method": {"name": "r²SCAN, with Bader's analysis of the density", "program": "our DFT code", "known_error": "In our tests on over 100 crystals, our DFT code's and VASP's mean charges of an element differed by 0.01 e in the median, and by about 0.3 e at most, in perchlorates, where our DFT code's match a calculation with all the electrons."}, "notes": ["Sites are numbered by element in the order of the structure's list, and are given only where an element's atoms differ by 0.05 e or more.", "A Bader charge is not an oxidation state: in a salt it's usually smaller, and in an alloy it also counts how the atoms share the space.", "Our own script averages the atoms' charges, and gives any maximum of the density on a bond between two like atoms of a non-metal or metalloid to those atoms.", "Electrons between the atoms, as in an electride, count as an atom's unless the density has a maximum there.", "The remaining notes are on the crystal's structure and ground state.", "r²SCAN puts the magnetic metals Cr, Fe and Co too low in energy beside many of their compounds, so one that has been made can seem unstable, most of all where that element is among its competing phases.", "r²SCAN can give a metal moments that are too large, or that the real one lacks, and can choose the wrong order."], "structure": {"cell": {"a": 8.333, "b": 4.391, "c": 10.234}, "sites": [["La", "2a", 0, 0, 0], ["La", "2b", 0.5, 0, 0.1078], ["Mg", "4c", 0.1988, 0, 0.7133], ["Mg", "4c", 0.3082, 0, 0.3968], ["Fe", "2a", 0, 0, 0.2739], ["Rh", "2b", 0.5, 0, 0.848]], "relaxed_in": "r²SCAN", "starting_structure": "a calculated one from the Open Quantum Materials Database"}, "values": {"mean_charges_e": {"La": 1.04, "Mg": 1.0, "Fe": -2.85, "Rh": -3.23}, "charges_of_unlike_sites_e": {"La1": 0.95, "La2": 1.13}, "mean_basin_volumes_Å3": {"La": 27.2, "Mg": 12.4, "Fe": 40.9, "Rh": 42.5}}, "ground_state": {"method": "r²SCAN", "program": "our DFT code", "energy_above_hull_meV_per_atom": 122, "magnetic_order": "antiferromagnetic"}, "run_times": {"this_property": ["Our DFT code, r²SCAN single point with Bader charges (16 atoms, 288 k-points, spin-polarised): 85 s on 16 vCPUs (AMD EPYC)."]}}